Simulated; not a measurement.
{"formula": "Ag2Sc2US6", "space_group": "C2/m", "property": "refractive index and optical absorption", "method": {"name": "r²SCAN by independent particles, moved to HSE06's gap, without excitons, local fields, phonons or spin–orbit coupling", "program": "dft", "known_error": "We have no test on magnets, and in our tests on 54 other crystals with direct gaps over 1.2 eV, it missed the refractive index measured below the gap by 3% on average."}, "notes": ["Spin–orbit coupling, which is left out, splits a partly filled f shell, and may change the gap and this spectrum markedly.", "The onsets share the error of HSE06's gap. We have no test on such magnets, and in our tests on four magnetic dioxides of actinides HSE06 missed the measured gap by 0.3 eV on average.", "The remaining notes are on the crystal's structure and ground state.", "A partly filled 5f shell has several states in r²SCAN, and a calculation can end in one that is up to 0.1 eV per atom above the lowest, with another gap and another ranking of the magnetic orders. An order of the 5f electrons can distort a crystal far more here than it really does: in our tests it strained a cubic one by 3.5%.", "The ground state's moments on uranium are the spins alone, without the orbital moments that spin–orbit coupling brings. The real moments on uranium, and their order, may be quite different, or they may vanish.", "r²SCAN puts the filled 5f levels of uranium too high and the empty ones too low, so the real gap may be much wider than r²SCAN's.", "r²SCAN can choose the wrong magnetic order, or give one to a crystal that really has none."], "caution": "Some of these results are doubtful; see the notes after them.", "structure": {"cell": {"a": 6.728, "b": 11.523, "c": 6.537, "beta": 86.09}, "sites": [["Ag", "4i", -0.225, 0, 0.0499], ["Sc", "4h", 0, 0.3301, 0.5], ["U", "2c", 0, 0, 0.5], ["S", "4i", 0.3651, 0, 0.2875], ["S", "8j", 0.1608, 0.1718, 0.7171]], "relaxed_in": "r²SCAN", "starting_structure": "a calculated one from the Alexandria database"}, "values": {"refractive_index_at_long_wavelengths": 2.44, "electronic_permittivity": 5.97, "refractive_index_at_589_nm": 2.59, "refractive_index_at_589_nm_by_polarisation": {"at 18° from c": 2.48, "at 16° from a": 2.64, "at 6° from b": 2.66}, "birefringence_at_long_wavelengths": 0.133, "birefringence_at_589_nm": 0.184, "abbe_number": null, "onset_of_direct_absorption_at_1_per_μm_eV": 2.54, "onset_above_band_gap_eV": 0.16, "onset_of_direct_absorption_at_10_per_μm_eV": 3.58, "direct_absorption_at_589_nm_per_μm": 0, "efficiency_of_an_ideal_solar_cell_0.5_μm_thick_by_direct_absorption_percent": 9.4}, "ground_state": {"method": "r²SCAN", "program": "dft", "energy_above_hull_meV_per_atom": 21, "magnetic_order": "antiferromagnetic"}, "notes_on_the_results": {"notes": ["Every transition is moved up by 1.62 eV, which makes the least direct gap 2.50 eV, as in HSE06. The band gap in HSE06 is 2.38 eV, and without phonons nothing is absorbed between the two.", "The transition across r²SCAN's least direct gap is forbidden or nearly so: its Kane energy 2|p|²/m is under 0.01 eV. The first transition at that point whose mean Kane energy is 1 eV or more lies 2.39 eV higher.", "Some polarisation reaches 1 per μm at 2.50 eV, and at 2.90 eV all of them do, a spread of 0.40 eV. The first polarisation lies at 43° from b and the last nearly perpendicular to the ab plane, 74° apart. In between, the strongest absorption falls back to 1.6 per μm, at 2.64 eV.", "Up to 10 eV, the mean ε₂, smoothed by 0.1 eV, has peaks of 1.2 at 3.2 eV, 8.8 at 5.1 eV and 7.2 at 6.7 eV.", "The mean index rises by 0.1605 from 656 to 486 nm, for an Abbe number of 9.9, which doesn't count, since the crystal absorbs at or near those wavelengths.", "Sunlight (AM1.5G) offers 7.8 mA/cm² above the band gap of 2.38 eV, of which a film 500 nm thick on a mirror, with no reflection at its front, absorbs 5.0 by direct transitions. With only the radiative loss of a perfect absorber with that gap, a film's efficiency would be 9.4%. That is as uncertain as the absorption near the edge.", "The shift exceeds the gap that it corrects, so the strength of the absorption near the edge is uncertain. Where that absorption is strong, the index is uncertain too, even at long wavelengths. In a magnet one shift for all transitions is crude, and those within an ion's own shell, which colour many such crystals, are missing. With uranium, spin–orbit coupling could lower the edge by anything from almost nothing to about 1.2 eV, and no value from this spectrum is corrected for that. If p, d or f levels of uranium form a band edge, spin–orbit coupling mixes them, which can brighten a weak or forbidden transition, though not one that parity forbids, and can shrink the spread between polarisations. r²SCAN misplaces the f levels of uranium, so the transitions from or to them are unreliable."]}, "run_times": {"this_property": ["HSE06 single point with band energies, 2 runs (22 atoms, 18 k-points, bands at 9 k-points, spin-polarised): 13 to 15 min each on 32 vCPUs (Intel Xeon).", "PBEsol+U single point, 2 runs (22 atoms, 9 k-points, spin-polarised): 22 s to 2.9 min each on 4 vCPUs (AMD EPYC).", "PBEsol+U search for the lowest filling of the orbitals (22 atoms, 9 k-points, spin-polarised, light settings): 2.9 min on 4 vCPUs (AMD EPYC).", "r²SCAN single point with independent-particle optics, 2 runs (22 atoms, 90 k-points, spin-polarised): 2.8 min (1 k-point for the optics, 76 empty bands) and 59 min (138 empty bands, k·p interpolation between the k-points) on 16 vCPUs (Intel Xeon).", "Together these used 31 vCPU-hours."]}}